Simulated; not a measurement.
{"material": "amorphous Co₅₅P₂₅Zr₁₅B₅", "nominal_atomic_percent": {"B": 5.0, "Co": 55.0, "P": 25.0, "Zr": 15.0}, "how_its_cells_were_made": "The learned potential PET-OMat-S 1.0 cooled 4 melts of about 100 atoms (starting temperature 3000 to 3500 K) at 84 to 96 K/ps, with its pressure corrected to DFT's, to 45% of their starting temperature, and then to 300 K in a few ps. VASP, in r²SCAN at one k-point, with collinear spin from a ferromagnetic start, then relaxed each glass's atoms and volume at 0 K. So fast a quench leaves more disorder than a real glass has, and the composition may really crystallise or unmix.", "cell": "Number 2 of 4. One cell's values scatter about the glass's.", "atoms_in_the_cell": {"B": 5, "Co": 56, "P": 25, "Zr": 15}, "structure": {"method": "A learned potential's quench, relaxed in r²SCAN by VASP.", "cubic_cell_side_angstrom": 10.726, "positions_angstrom": {"B": [[1.7, 3.13, 0.54], [9.01, 8.95, 4.55], [8.25, 9.35, 0.49], [9.26, 2.1, 4.12], [2.36, 6.62, 6.84]], "Co": [[2.0, 9.9, 0.28], [1.11, 7.55, 1.25], [0.84, 2.27, 8.68], [5.27, 1.52, 0.51], [0.85, 4.38, 7.27], [2.0, 2.97, 4.94], [3.27, 4.86, 6.89], [0.24, 4.13, 9.99], [4.3, 8.91, 10.13], [4.66, 0.36, 2.98], [10.36, 3.75, 5.03], [7.6, 1.49, 10.7], [2.68, 8.26, 5.42], [1.96, 10.11, 7.38], [2.15, 5.44, 0.44], [8.72, 3.66, 3.05], [1.37, 5.82, 5.27], [8.5, 5.59, 9.93], [8.03, 1.49, 8.31], [0.65, 8.45, 9.36], [9.43, 7.26, 1.32], [2.73, 2.5, 7.17], [8.53, 9.52, 6.36], [4.81, 3.64, 8.47], [9.01, 3.51, 0.69], [0.59, 1.47, 0.26], [6.02, 4.73, 6.48], [6.24, 5.65, 2.5], [5.49, 1.3, 7.29], [10.48, 8.86, 3.23], [10.28, 0.39, 7.51], [1.87, 6.02, 8.75], [8.98, 1.95, 6.02], [4.26, 7.3, 1.3], [0.06, 4.99, 1.64], [2.56, 3.67, 2.33], [2.9, 8.1, 8.08], [5.97, 9.58, 6.49], [10.29, 9.41, 0.93], [8.99, 8.08, 9.86], [2.44, 6.17, 2.78], [8.11, 4.46, 5.42], [2.17, 1.07, 3.46], [9.42, 10.63, 9.88], [4.29, 5.99, 9.76], [0.23, 2.46, 2.76], [2.86, 1.52, 1.24], [5.11, 3.26, 2.22], [8.22, 0.11, 4.42], [8.14, 9.0, 2.54], [5.57, 7.8, 8.49], [4.67, 7.28, 3.74], [6.22, 9.77, 1.11], [10.22, 6.26, 8.3], [7.0, 8.3, 4.7], [3.68, 3.52, 0.05]], "P": [[4.66, 3.06, 6.32], [0.87, 0.14, 2.04], [9.96, 5.64, 6.22], [4.23, 5.13, 1.52], [1.22, 7.55, 3.93], [4.36, 9.73, 7.96], [6.19, 5.61, 8.53], [8.26, 5.42, 1.51], [3.89, 2.28, 3.66], [10.64, 6.36, 10.43], [6.73, 0.0, 3.01], [6.02, 1.97, 9.26], [7.12, 2.55, 1.85], [6.61, 6.02, 4.73], [6.32, 7.84, 2.54], [0.95, 0.05, 9.23], [7.36, 0.61, 6.44], [2.59, 7.62, 10.27], [1.01, 4.51, 3.53], [2.53, 3.92, 8.98], [0.41, 2.26, 6.55], [9.55, 2.13, 9.82], [4.75, 9.22, 4.64], [4.13, 10.47, 0.83], [9.44, 9.18, 8.19]], "Zr": [[0.2, 0.22, 4.82], [0.29, 8.12, 6.43], [9.21, 6.43, 3.82], [6.71, 7.31, 0.02], [3.48, 0.42, 5.66], [6.57, 2.38, 4.48], [4.1, 4.84, 4.33], [8.76, 3.89, 7.9], [9.05, 0.81, 1.94], [7.88, 7.15, 7.18], [4.78, 7.1, 6.4], [2.83, 9.17, 2.81], [6.35, 4.14, 10.7], [6.87, 10.01, 9.09], [3.4, 1.11, 9.33]]}}, "density": {"method": "The volume that VASP's r²SCAN gave after the learned potential's quench.", "known_error": "Against 31 measured amorphous metals it was 3% high on average, and its root-mean-square error in a change was 9%.", "g_per_cm3": 7.4}}